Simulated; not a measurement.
{"formula": "AmS2", "space_group": "P2_1/c", "property": "magnetic ground state among collinear orders", "method": {"name": "r²SCAN", "program": "dft", "known_error": "On compounds of Ce, Yb and the actinides in our tests, it told rightly whether a magnet has a net moment or is an antiferromagnet in 29 of 41, and gave moments to 30 of 43 that have no magnetic order."}, "notes": ["The moments are spins alone, and a site's is that within a sphere whose radius is about 0.4 of its atom's shortest bond.", "A label such as S1 counts that element's sites, in the structure's order.", "The values with spin–orbit coupling rest on a further run, with no atom moved and the spins started along c. All the others leave it out.", "The polarisation is averaged over about 0.1 eV.", "Nearly all the compounds of Am from which the hull is built are copies of like elements' compounds, so a missing competing phase is likelier than usual.", "A partly filled 5f shell has several states in r²SCAN, and a calculation can end in one that is up to 0.1 eV per atom above the lowest, with another gap and another ranking of the magnetic orders. In our tests against measurement, r²SCAN bound trivalent americium too weakly, by about 0.8 eV for each Am atom, and tetravalent by 0.4. So it can make americium divalent where it really isn't.", "The moments on americium are the spins alone, without the orbital moment. In trivalent americium, the usual kind, the orbital moment cancels the spin, so americium may really have no moment.", "The fillings of the 5f orbitals in these states weren't compared, so some of the difference between them may not be a coupling of the spins.", "r²SCAN can give a metal moments that are too large, or that the real one lacks, and can choose the wrong order."], "caution": "Some of these results are doubtful; see the notes after them.", "structure": {"cell": {"a": 8.027, "b": 3.998, "c": 7.966, "beta": 90.23}, "sites": [["Am", "4e", 0.2171, 0.2208, 0.3658], ["S", "4e", 0.1372, 0.7342, 0.123], ["S", "4e", 0.4973, 0.6577, 0.394]], "relaxed_in": "r²SCAN", "starting_structure": "a guess, made by putting other elements into another crystal's structure, with its cell estimated from like compounds, by learned potentials and a fit to DFT's volumes"}, "values": {"magnetic_order": "ferromagnetic", "kind_of_order_is_decided_in_this_method": true, "net_moment_μB_per_formula_unit": 6.0, "magnetisation_T": 1.09, "site_moments_μB": {"Am": 5.96, "S1": -0.18, "S2": -0.1}, "spin_polarisation_at_fermi_level_percent": 98, "with_spin_orbit": {"sizes_of_spin_moments_μB": {"Am": 5.73, "S": 0.11}, "net_spin_moment_μB_per_formula_unit": 5.84}, "without_it_on_the_same_k_points": {"sizes_of_spin_moments_μB": {"Am": 5.96, "S": 0.14}, "net_spin_moment_μB_per_formula_unit": 6.0}, "list_of_orders": [{"order": "parallel spins", "energy_meV_per_magnetic_atom": 0}, {"order": "spins opposed in 1/4 of the Am–Am pairs at 3.99 Å, none at 4.42 Å, 1/3 at 5.30 Å, 1/3 at 5.48 Å and half at 5.81 Å", "energy_meV_per_magnetic_atom": 37}, {"order": "spins opposed in none of the Am–Am pairs at 3.99 Å, none at 4.42 Å, all at 5.30 Å, 1/3 at 5.48 Å and none at 5.81 Å", "energy_meV_per_magnetic_atom": 38}, {"order": "spins opposed in none of the Am–Am pairs at 3.99 Å, all at 4.42 Å, none at 5.30 Å, none at 5.48 Å and none at 5.81 Å", "energy_meV_per_magnetic_atom": 57}, {"order": "spins opposed in half of the Am–Am pairs at 3.99 Å, none at 4.42 Å, 1/3 at 5.30 Å, all at 5.48 Å and all at 5.81 Å", "energy_meV_per_magnetic_atom": 66}]}, "ground_state": {"method": "r²SCAN", "program": "dft", "energy_above_hull_meV_per_atom": 2}, "notes_on_the_results": {"notes": ["By their coarse meshes of k-points, the list's energies can be several meV off.", "The pairs that S bridges at over 140° are Am–S–Am at 5.48 Å (153°) and 5.81 Å (155°).", "This is the lowest state found from 15 collinear starts. The list's distances and energies, per Am, are from rougher runs with fewer k-points, on the structure relaxed from parallel spins. With the two compared states relaxed and with the full k-points, the best other state (spins opposed in none of the pairs at 3.99 Å, none at 4.42 Å, all at 5.30 Å, 1/3 at 5.48 Å and none at 5.81 Å) lies 37 meV per Am higher. The list leaves out further states, from +59 up.", "The minority spin has a gap of 1.45 eV, with the Fermi level within 0.05 eV of its lower edge. r²SCAN puts the filled 5f levels of americium too high and the empty ones too low, which can close a gap, and then makes its magnetic order and spin polarisation unreliable."]}}